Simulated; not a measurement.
{"material": "amorphous SiO₂/largely crystalline HfO₂ with an oxide layer of 75% W and 25% Pb", "family": "dipole layers between amorphous silica and largely crystalline hafnia", "design": {"dopant": "Pb", "codopant": "W", "share": 75}, "added_cations_1e14_per_cm2": {"Pb": 1.81, "W": 5.44}, "method": "Learned potentials made this structure. NEP89 quenched the two films, and PET-MAD relaxed them, and then, with every mass set to 25 u, melted the middle of the stack at 5000 K, held it at 3200 K for 4.5 ps, cooled it to 1400 K in 9 ps and then to 100 K, and relaxed it. r²SCAN at 500 eV (PAW, Γ point, dipole correction) then relaxed it for up to 12 steps, towards 0.12 eV/Å. Atoms tagged 0 stayed where the potentials put them, and those tagged 2 moved as one body. The undoped stacks' and crystalline oxides' values were calculated beforehand in the DFT code, with the same PAW files. A threshold shift is the vacuum step of a blank, which is the same stack with a layer of HfO₂, less this stack's.", "check_against_measurements": "This method missed its check: for six elements, differences between mean shifts were 0.32 V off, where 0.25 was allowed and predicting no change gives 0.44. That supports a large change's direction, and not its size. The other quantities are unchecked. No measured shift was compared for Pb. No measured shift was compared for W.", "limits": "There is no silicon channel, gate metal or fixed charge, and the layer was put at the interface by hand. The potentials have no explicit long-range electrostatics. PET-MAD's energies favour large dipoles more than r²SCAN's do, so it probably exaggerates differences between layers. The slab's free faces can set its gap. The melt's height is fixed by an assumed volume for each oxide, which the added thickness mostly repeats.", "note": "This is one small glass. Its step scatters from glass to glass by 0.6 to 1.2 V, depending on the layer, so only the mean of many is a prediction. A state's shares are as the DFT code divides it among the atoms, and another division would give other shares.", "zero_of_the_shifts": "The blank only adds HfO₂ to HfO₂, which should shift nothing, yet its vacuum step lies 0.26 ± 0.05 V from that of the stack with no layer, for an unknown cause. So the zero of these shifts is unsure by about that much, and those from the blank were mostly more negative than the measured ones.", "threshold_shift_of_all_cells_V": {"mean": -0.523, "standard_error": 0.065, "cells": 128, "mean_from_the_stack_with_no_layer": -0.258}, "r2SCAN": {"vacuum_step_hafnia_less_silica_eV": -1.874, "slab_gap_eV": 3.175, "highest_filled_state_shares": {"O": 0.93, "Si": 0.03, "Hf": 0.0, "W": 0.0, "Pb": 0.03}, "lowest_empty_state_shares": {"O": 0.38, "Si": 0.0, "Hf": 0.02, "W": 0.58, "Pb": 0.02}, "threshold_shift_V": 0.23, "largest_force_left_eV_per_angstrom": 0.248, "dopants": {"Pb": {"effective_coordination_number": 3.11, "oxygen_bond_angstrom": 2.328, "share_of_its_oxygens_on_Si": 0.14, "share_of_its_oxygens_on_Hf": 0.29}, "W": {"effective_coordination_number": 4.33, "oxygen_bond_angstrom": 1.834, "share_of_its_oxygens_on_Si": 0.12, "share_of_its_oxygens_on_Hf": 0.33}}, "Si_O_Si_bridges": 46, "oxygens_on_one_Si": 4, "O_O_bonds": 0}, "structure_from_the_learned_potentials": {"cell_angstrom": [10.5, 10.5, 30.0], "elements": "O Si Si O O Si Si O O Si O O Si O O O O O Si O O O O O O O O O Si O O Si O O O Si Si O O O Si O O O Si O O Si O O Si Si Si O Si O O O O Si O O Si Si Si O Si Si O O O O O O Hf O Hf Hf O O O O Hf Hf O Hf O O O O O O Hf Hf O O Hf Hf O O Hf O O Hf Hf O O O O Hf Hf O O Hf O O Hf O O O O O Hf O O Hf O Hf O Hf O O O O Hf O O O Hf O O O O Hf O O W O O O Pb W O O O O O O O W O W Pb O W O W O O O O O", "tags": "0111010000010110100011110101010100000000111101111010001110010101110110011122112221212211122212112211221222211112112111221212121112222212112211211111111111111111111111111111", "positions_angstrom": [[0.079, 10.281, 7.43], [7.254, 3.511, 12.213], [7.709, 5.799, 10.231], [1.092, 3.609, 9.564], [1.404, 2.57, 7.226], [6.014, 3.93, 8.542], [5.028, 10.358, 6.795], [2.867, 2.865, 5.116], [10.083, 4.404, 7.45], [9.795, 4.608, 5.839], [2.537, 8.238, 8.199], [5.529, 2.652, 9.404], [1.362, 2.436, 5.605], [8.759, 8.446, 11.501], [4.535, 0.726, 10.759], [9.0, 10.304, 5.271], [6.991, 7.257, 10.008], [5.268, 10.115, 8.374], [1.043, 3.939, 8.026], [8.203, 4.44, 5.487], [8.578, 9.174, 8.932], [4.448, 8.68, 13.169], [0.667, 2.188, 11.62], [0.374, 8.451, 9.975], [4.459, 1.349, 6.491], [9.493, 0.432, 12.502], [0.972, 0.906, 5.215], [4.352, 8.659, 10.386], [0.024, 10.211, 5.793], [1.646, 4.629, 11.889], [4.045, 9.175, 6.262], [4.768, 2.325, 10.795], [6.815, 3.069, 7.27], [0.403, 8.743, 5.272], [2.076, 5.134, 7.632], [9.358, 0.05, 8.483], [3.682, 5.298, 7.853], [0.218, 3.483, 5.078], [10.279, 6.094, 5.389], [7.656, 1.917, 5.152], [3.682, 8.303, 11.798], [0.53, 6.977, 12.126], [7.3, 5.026, 11.603], [3.258, 2.887, 10.933], [0.621, 7.326, 6.012], [4.786, 5.083, 9.065], [5.787, 2.828, 11.946], [5.189, 9.989, 9.979], [6.678, 9.837, 10.589], [2.228, 7.192, 5.801], [9.991, 7.522, 11.016], [4.264, 2.882, 5.962], [7.805, 0.562, 6.016], [8.265, 0.832, 7.562], [9.676, 1.529, 11.371], [7.323, 4.79, 9.03], [9.304, 6.211, 10.284], [6.435, 10.212, 6.012], [4.238, 3.925, 7.22], [1.776, 6.156, 11.447], [4.31, 6.599, 7.1], [1.667, 6.346, 9.811], [3.308, 7.849, 6.81], [1.691, 3.265, 11.023], [1.197, 7.616, 8.865], [9.677, 0.934, 9.819], [7.058, 3.302, 5.7], [7.735, 8.693, 10.233], [3.21, 6.762, 11.844], [5.545, 3.432, 5.083], [0.199, 7.421, 7.596], [8.482, 2.665, 11.547], [9.718, 7.206, 21.229], [3.594, 5.679, 15.164], [4.214, 3.758, 23.396], [0.332, 3.761, 24.871], [5.958, 8.994, 20.799], [3.319, 7.358, 19.521], [5.629, 5.513, 22.913], [3.1, 5.508, 23.108], [2.774, 0.257, 24.919], [4.713, 8.941, 19.038], [6.878, 2.007, 24.497], [0.444, 5.492, 20.827], [8.351, 5.509, 23.108], [6.878, 9.007, 24.497], [1.791, 3.988, 20.63], [9.922, 5.443, 19.095], [7.457, 1.95, 19.426], [8.023, 7.257, 24.92], [5.583, 3.761, 24.868], [5.627, 2.011, 22.911], [3.484, 3.614, 19.505], [1.629, 9.006, 24.498], [8.79, 5.124, 15.451], [9.733, 3.75, 21.236], [1.628, 5.507, 24.499], [4.215, 7.258, 23.398], [7.005, 3.768, 21.08], [7.33, 5.519, 19.33], [1.628, 2.007, 24.496], [0.333, 0.261, 24.87], [4.686, 1.993, 19.347], [9.466, 3.758, 23.396], [9.465, 7.26, 23.397], [0.332, 7.263, 24.873], [0.378, 2.012, 22.913], [7.051, 0.172, 21.093], [9.773, 0.372, 21.143], [8.477, 7.309, 19.466], [5.927, 5.528, 20.83], [3.101, 9.007, 23.108], [1.73, 7.044, 20.694], [8.386, 3.763, 19.538], [8.024, 0.257, 24.919], [6.285, 9.92, 16.511], [8.51, 0.161, 19.5], [4.501, 3.718, 21.278], [2.773, 7.255, 24.921], [3.1, 2.01, 23.107], [3.686, 4.046, 17.452], [8.35, 9.009, 23.108], [3.272, 0.324, 19.569], [2.774, 3.757, 24.922], [3.751, 0.183, 17.514], [9.464, 0.259, 23.395], [4.498, 0.17, 21.209], [6.01, 1.955, 20.858], [9.857, 8.982, 19.341], [4.214, 0.259, 23.396], [5.582, 0.262, 24.869], [0.38, 5.513, 22.914], [8.351, 2.009, 23.107], [5.582, 7.261, 24.872], [0.696, 9.038, 20.764], [0.379, 9.011, 22.912], [1.227, 9.569, 14.509], [2.95, 6.644, 17.672], [6.879, 5.507, 24.498], [5.629, 9.011, 22.914], [4.481, 7.373, 21.239], [4.438, 5.524, 19.431], [8.024, 3.757, 24.921], [0.689, 2.079, 20.707], [3.743, 9.098, 15.526], [1.754, 0.34, 21.02], [9.81, 5.629, 16.824], [2.196, 9.078, 19.339], [2.391, 9.292, 12.12], [8.158, 3.572, 17.448], [3.205, 1.994, 16.144], [7.248, 3.609, 15.723], [5.261, 7.356, 16.936], [3.281, 0.902, 13.933], [8.978, 0.637, 17.547], [0.193, 3.896, 17.071], [8.738, 6.983, 17.483], [8.952, 2.307, 15.45], [9.992, 2.3, 19.088], [2.891, 9.707, 13.914], [7.019, 7.283, 21.042], [4.844, 9.186, 16.994], [9.478, 10.147, 14.46], [2.172, 1.999, 19.182], [4.25, 5.686, 16.722], [0.891, 1.353, 16.425], [9.915, 2.133, 16.994], [6.154, 2.29, 15.916], [6.033, 4.911, 16.236], [0.582, 6.522, 16.139], [7.291, 3.652, 13.839], [7.34, 9.009, 19.207]]}, "structure_after_r2SCAN": {"cell_angstrom": [10.5, 10.5, 30.0], "elements": "O Si Si O O Si Si O O Si O O Si O O O O O Si O O O O O O O O O Si O O Si O O O Si Si O O O Si O O O Si O O Si O O Si Si Si O Si O O O O Si O O Si Si Si O Si Si O O O O O O Hf O Hf Hf O O O O Hf Hf O Hf O O O O O O Hf Hf O O Hf Hf O O Hf O O Hf Hf O O O O Hf Hf O O Hf O O Hf O O O O O Hf O O Hf O Hf O Hf O O O O Hf O O O Hf O O O O Hf O O W O O O Pb W O O O O O O O W O W Pb O W O W O O O O O", "tags": "0111010000010110100011110101010100000000111101111010001110010101110110011122112221212211122212112211221222211112112111221212121112222212112211211111111111111111111111111111", "positions_angstrom": [[0.079, 10.281, 7.43], [7.347, 3.568, 12.076], [7.694, 5.869, 10.082], [1.149, 3.61, 9.565], [1.404, 2.57, 7.226], [6.022, 3.968, 8.512], [5.028, 10.358, 6.795], [2.867, 2.865, 5.116], [10.083, 4.404, 7.45], [9.795, 4.608, 5.839], [2.537, 8.238, 8.199], [5.638, 2.734, 9.479], [1.362, 2.436, 5.605], [8.751, 8.463, 11.479], [4.563, 0.783, 10.743], [9.0, 10.304, 5.271], [6.962, 7.319, 9.958], [5.268, 10.115, 8.374], [1.043, 3.939, 8.026], [8.203, 4.44, 5.487], [8.572, 9.186, 8.923], [4.445, 8.81, 13.144], [0.729, 2.179, 11.609], [0.387, 8.468, 9.966], [4.459, 1.349, 6.491], [9.462, 0.509, 12.525], [0.972, 0.906, 5.215], [4.324, 8.709, 10.399], [0.024, 10.211, 5.793], [1.668, 4.646, 11.897], [4.045, 9.175, 6.262], [4.833, 2.371, 10.834], [6.815, 3.069, 7.27], [0.403, 8.743, 5.272], [2.076, 5.134, 7.632], [9.358, 0.05, 8.483], [3.682, 5.298, 7.853], [0.218, 3.483, 5.078], [10.279, 6.094, 5.389], [7.656, 1.917, 5.152], [3.648, 8.367, 11.813], [0.487, 6.969, 12.096], [7.248, 5.031, 11.394], [3.328, 2.953, 10.975], [0.621, 7.326, 6.012], [4.768, 5.086, 9.07], [5.869, 2.83, 12.02], [5.184, 10.018, 9.98], [6.672, 9.872, 10.596], [2.228, 7.192, 5.801], [9.975, 7.54, 10.98], [4.264, 2.882, 5.962], [7.805, 0.562, 6.016], [8.265, 0.832, 7.562], [9.728, 1.543, 11.347], [7.314, 4.924, 8.836], [9.287, 6.26, 10.198], [6.435, 10.212, 6.012], [4.238, 3.925, 7.22], [1.764, 6.179, 11.451], [4.31, 6.599, 7.1], [1.676, 6.354, 9.813], [3.308, 7.849, 6.81], [1.743, 3.28, 11.03], [1.201, 7.618, 8.861], [9.726, 0.911, 9.816], [7.058, 3.302, 5.7], [7.724, 8.731, 10.225], [3.165, 6.835, 11.882], [5.545, 3.432, 5.083], [0.199, 7.421, 7.596], [8.553, 2.715, 11.409], [10.657, 7.924, 20.705], [4.285, 6.24, 14.768], [5.154, 4.463, 22.865], [1.273, 4.466, 24.339], [6.872, 9.704, 20.25], [4.224, 8.034, 18.956], [6.57, 6.218, 22.382], [4.04, 6.213, 22.577], [3.714, 0.962, 24.388], [5.573, 9.717, 18.517], [7.818, 2.712, 23.965], [1.384, 6.206, 20.297], [9.292, 6.214, 22.577], [7.819, 9.712, 23.966], [2.707, 4.691, 20.117], [10.799, 6.178, 18.614], [8.437, 2.666, 18.932], [8.964, 7.962, 24.389], [6.523, 4.466, 24.337], [6.567, 2.716, 22.38], [4.382, 4.274, 19.012], [2.569, 9.711, 23.967], [9.373, 5.793, 14.879], [10.677, 4.451, 20.723], [2.569, 6.212, 23.968], [5.156, 7.964, 22.866], [7.931, 4.489, 20.573], [8.224, 6.238, 18.818], [2.569, 2.712, 23.965], [1.273, 0.966, 24.339], [5.608, 2.673, 18.88], [10.406, 4.463, 22.865], [10.405, 7.965, 22.866], [1.272, 7.968, 24.341], [1.318, 2.717, 22.382], [7.987, 0.86, 20.553], [10.699, 1.1, 20.575], [9.394, 7.993, 18.941], [6.826, 6.238, 20.289], [4.041, 9.712, 22.577], [2.678, 7.758, 20.18], [9.329, 4.512, 19.063], [8.964, 0.962, 24.388], [6.721, 10.402, 15.462], [9.423, 0.84, 18.948], [5.434, 4.455, 20.757], [3.714, 7.96, 24.39], [4.04, 2.715, 22.576], [4.465, 4.542, 16.955], [9.291, 9.714, 22.577], [4.194, 1.004, 19.08], [3.715, 4.462, 24.391], [4.674, 0.996, 16.986], [10.405, 0.964, 22.864], [5.428, 0.851, 20.707], [6.967, 2.66, 20.338], [10.763, 9.673, 18.813], [5.154, 0.964, 22.864], [6.522, 0.967, 24.338], [1.32, 6.218, 22.383], [9.291, 2.714, 22.575], [6.522, 7.966, 24.341], [1.619, 9.712, 20.219], [1.319, 9.716, 22.381], [1.357, 10.073, 14.519], [3.509, 7.012, 17.327], [7.82, 6.212, 23.967], [6.57, 9.716, 22.382], [5.398, 8.042, 20.669], [5.37, 6.18, 18.827], [8.965, 4.462, 24.39], [1.602, 2.762, 20.176], [3.943, 9.568, 15.434], [2.68, 0.998, 20.511], [10.539, 6.324, 16.118], [3.096, 9.76, 18.762], [2.372, 9.399, 12.109], [9.063, 4.394, 17.019], [4.168, 2.707, 15.402], [7.949, 4.194, 15.464], [5.79, 8.006, 16.646], [3.481, 1.149, 13.582], [9.958, 1.322, 17.006], [1.017, 4.699, 16.422], [9.614, 7.71, 16.926], [9.729, 3.054, 15.042], [10.96, 3.089, 18.509], [2.965, 10.008, 13.801], [7.944, 8.006, 20.512], [5.431, 9.859, 16.442], [9.531, 10.259, 14.524], [3.086, 2.669, 18.723], [4.914, 6.258, 16.334], [1.867, 2.218, 15.922], [10.846, 2.894, 16.47], [7.0, 2.884, 16.037], [6.728, 5.53, 15.882], [1.21, 7.182, 15.228], [7.608, 3.905, 13.65], [8.232, 9.713, 18.634]]}, "run_times": ["melt and quench of 2 cells with the learned potential PET-MAD, 64 runs (172 atoms): 2,232 to 5,396 s each on 4 vCPUs (AMD EPYC, Intel Xeon).", "r²SCAN relaxation, 128 runs (172 atoms): 120 to 1,000 s each on 16 vCPUs (AMD EPYC, Intel Xeon).", "HSE06 single point, 4 runs (172 atoms): 479 to 562 s each on 16 vCPUs (AMD EPYC)."]}